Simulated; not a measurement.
{"formula": "Na2LiScF6", "space_group": "P2_1/c", "property": "effective masses", "method": {"name": "r²SCAN without spin–orbit coupling or phonons, as the bare bands' conductivity masses, averaged over each edge's carriers at 300 K", "program": "The DFT code and BoltzTraP2 26.3.1"}, "notes": ["A carrier's mass is the harmonic mean over directions.", "The distance to the next band is the least at one k-point, among the states within 0.1 eV of the edge.", "Values are capped at 50 mₑ. A heavier mass is only rough, and the interpolation's noise can make it far too light.", "Coordinates of k are in the reciprocal axes of the conventional cell.", "The remaining notes are on the crystal's structure and ground state.", "The gap of a halide in r²SCAN is typically 25 to 35% too narrow, by our tests."], "caution": "Some of these results are doubtful; see the notes after them.", "structure": {"cell": {"a": 5.37, "b": 5.576, "c": 9.366, "beta": 123.9}, "sites": [["Na", "4e", 0.2262, 0.0591, 0.7468], ["Li", "2a", 0, 0, 0], ["Sc", "2d", 0.5, 0, 0.5], ["F", "4e", 0.145, 0.1998, 0.4457], ["F", "4e", 0.2441, 0.7046, 0.4398], ["F", "4e", 0.3635, 0.0411, 0.253]], "relaxed_in": "r²SCAN", "starting_structure": "a calculated one from the Alexandria database"}, "values": {"electron_mass_mₑ": "over 50", "electron_masses_by_direction_mₑ": {"at 9° from a": "over 50", "at 9° from the normal to the ab plane": "over 50", "along b": "over 50"}, "electron_density_of_states_mass_mₑ": "over 50", "conduction_bottom_at": "zone-boundary point k = (0.5, 0, 0)", "distance_to_the_next_conduction_band_eV": 0.0, "hole_mass_mₑ": 13, "hole_masses_by_direction_mₑ": {"at 13° from the normal to the ab plane": 7.4, "along b": 18, "at 13° from a": 26}, "hole_density_of_states_mass_mₑ": 20, "effective_density_of_valence_states_at_300_K_per_cm3": 2.2e+21, "valence_top_at": "near k = (0, 0.17, 0)", "distance_to_the_next_valence_band_eV": 0.0}, "ground_state": {"method": "r²SCAN", "program": "dft", "energy_above_hull_meV_per_atom": 12, "magnetic_order": "none"}, "notes_on_the_results": {"notes": ["Electrons, whose edge lies at the zone-boundary point k = (0.5, 0, 0): 99 mₑ at 9° from a, 200 at 9° from the normal to the ab plane and 280 along b, with a harmonic mean of 160. Their density-of-states mass, with all bands and valleys, is 59 mₑ. At the edge's own wavevector, the next band lies 0.01 eV higher. Among the states within 0.1 eV of the edge, that vertical distance falls to zero.", "HSE06 puts the conduction bottom at Γ, so the electrons' masses may differ from these.", "HSE06 puts the valence top at Γ, so the holes' masses may differ from these.", "The interpolation failed our checks on a uniform k-mesh of 240 points, so these masses are from one of 640, with any finer points near the band edges."], "on_the_method": {"known_error": "We have no test on bands as narrow as its electrons' and holes', whose masses depend strongly on the functional, and whose real carriers often hop as small polarons."}}, "run_times": {"this_property": ["r²SCAN single point with band energies, 11 runs (20 atoms, 36 k-points): from 7 s (bands at 49 k-points) to 45 s (bands at 786 k-points) on 16 vCPUs (Intel Xeon), summing to 3.9 min.", "r²SCAN single point with band energies (20 atoms, 36 k-points, bands at 1 k-point): 14 s on 4 vCPUs (Intel Xeon).", "BoltzTraP2, band interpolation and Boltzmann transport (20 atoms, 20 bands, 449 irreducible k-points): 8 s on 4 vCPUs (AMD EPYC).", "BoltzTraP2, band interpolation and Boltzmann transport (20 atoms, 20 bands, 1,743 irreducible k-points): 2.5 min on 32 vCPUs (AMD EPYC).", "Together these used 2.4 vCPU-hours."]}}